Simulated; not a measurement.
{"reaction": "[Zn(H₂O)₆]²⁺ + C₂H₂N₃⁻ ⇌ [Zn(C₂H₂N₃)(H₂O)₅]⁺ + H₂O", "what": "Binding of C₂H₂N₃⁻, to give Zn(II) with 1 × 1,2,3-triazole, at a net charge of +1", "ligand": {"name": "1,2,3-triazole", "as_a_neutral_molecule": "C₂H₃N₃", "SMILES_without_its_movable_protons,_and_with_its_donors_numbered": "c1c[n-:1][n:2][n:3]1"}, "about": "An equilibrium in water at 25 °C and infinite dilution, of the sort that decides what wet etches, cleans and polishes dissolve and keep in solution. A complex here has one central atom, and is given in its lowest form found, with whatever number of bound waters that has. Ions and ligands are crossed to fill series, so many of these species would really precipitate, polymerise or react further, or form too slowly to be seen, and none of that is considered.", "series": ["Binding of C₂H₂N₃⁻, to give M(II) with 1 × 1,2,3-triazole, at a net charge of +1", "Binding of L, with a charge of −1, to give Zn(II) with 1 × L, at a net charge of +1", "Binding of C₂H₂N₃⁻, to give Zn(II) with n × 1,2,3-triazole, at a net charge of +2 − n"], "method": {"solvent": "There are two models of the water, both inside a continuum. The fuller one gives each solute 12 explicit outer waters, beyond any that are bound to its centre. The other has no outer waters. The continuum has no hydrogen bonds, and hydrates small or highly charged ions too weakly, so without outer waters a reaction that neutralises charge is often too favourable by many powers of ten.", "structures": "The learned potential OrbMol-v2, with a cheap continuum and corrections from DFT, searched the number of bound waters, the donors, the protons' places, the shape and the conformation. The lowest forms were then relaxed in B3LYP-D4 by PySCF, in C-PCM water with SMD's radii, with def2-SVP on H to F, def2-TZVP on heavier atoms (less the main groups' f functions), and diffuse functions on N, chalcogens and halogens. They were ranked by their free energy in ωB97M-V, the main method, less 8 kJ/mol for each bound water, which is our estimate of its gain from outer waters. The lowest was given outer waters, as were any close second and any likely form with one or two more bound waters, which may last only among outer ones. The lowest of those was then taken, by that method and the potential's vibrations, or by DFT's own where those were in doubt. It's used in every method. The model with no outer waters uses the form from which that cluster was begun, which needn't be its own lowest. Except under its clusters, a species is described below as it is with no outer waters.", "outer_waters": "The learned potential searched about 250 arrangements of the outer waters on that form, and B3LYP-D4 relaxed the whole of the likeliest cluster in which the solute keeps its protons and ligands. Its vibrations are from one-sided differences of DFT's forces, less the potential's estimate of their anharmonic error. A solute X has the chemical potential of X(H₂O)₁₂, less that of (H₂O)₁₂ at a twelfth of the liquid's concentration. One minimum so stands for the liquid's many arrangements. Bound waters may come off as it relaxes, which leaves more than 12 outer ones, and those further ones are subtracted at water's own chemical potential. The solute's conformation isn't searched again among the waters, so it may keep an inner hydrogen bond that they would really open. A free ligand, or an ion with only water's ligands, usually has the mean of two or three independent searches. Any CCSD(T) value with outer waters is ωB97M-V's, plus what CCSD(T) changes in the reaction without them, in which each proton is for this counted as H₃O⁺ less H₂O. There is none if a species has another form among the waters.", "free_energies": "All methods share the terms for nuclear motion: a rigid rotor with B3LYP-D4's unscaled harmonic vibrations, from differences of its forces, with Grimme's free-rotor entropy for modes under about 100 cm⁻¹. Small imaginary wavenumbers, which waters' nearly free turns often give, count as real. The terms include the spin's multiplicity and the symmetry number, which for a complex and its clusters is that of its donors on the nearest ideal polyhedron, halved if it's chiral and its ligand isn't. A linear complex has the whole molecule's, if that is larger. Other forms, conformers and orbital degeneracy aren't counted. Solutes are at 1 mol/L, and water is the pure liquid.", "energies": "Final energies are single points by PySCF, in the def2-TZVPD basis with density fitting, in SMD's continuum of water at 25 °C, with SMD18's radii for Br and I and at least 2 Å for each metal. Elements past Kr have def2's scalar-relativistic core potentials, and there is no other relativity, no spin–orbit coupling and no counterpoise correction. The second continuum is C-PCM, with 1.2 times the van der Waals radii (1.32 Å for H, and at least 2.4 Å for metals) and no surface tensions. The values in a vacuum are on the same structures. There most ions with two or more negative charges don't bind their last electrons, which only the basis holds in. CCSD(T) is a composite estimate of its basis limit in a vacuum, with ωB97M-V's solvation energy added: Hartree–Fock in quadruple zeta, MP2's correlation extrapolated from triple and quadruple zeta (both by PySCF), and Psi4's DLPNO-CCSD(T) less its local MP2 in triple zeta, with its normal cut-offs, but for a tight one on pairs and looser ones on triples. The bases are jun-cc-pV(n+d)Z for H, B to F and Al to Cl, cc-pwCVnZ for the d block, and aug-cc-pwCVnZ less its highest diffuse shell for the heavier p block, with core potentials from Cu on. The d block's outer cores and the heavier p block's d shells are correlated, and other cores are frozen. On 14 small reactions of ours, the local approximation was 0.014 eV (0.6% of their mean size) from canonical CCSD(T) on average, and at most 0.04 eV (3%), and bound every complex a little too weakly.", "water": "With outer waters, a water molecule's chemical potential is the step from (H₂O)₁₂ to (H₂O)₁₃, by the means of about 16 searches of each. Without them, it's that of one molecule in the continuum, at 55.34 mol/L.", "properties": "Charges, spins and Wiberg's bond orders are of ωB97M-V's orbitals in SMD, in intrinsic atomic orbitals that are built on the free atoms' Hartree–Fock orbitals. The frontier levels are that calculation's too, where the lowest empty one is often a diffuse state, and the dipole is about the centre of mass.", "tests": "Of 464 species that were searched again with twice the starts, 13 came out over 14 kJ/mol lower with outer waters, which is 2.5 powers of ten in a constant, and 13 as much higher. The largest fall was 25 kJ/mol. Of 925 searches of outer waters on ions that had several, 1 ended over 25 kJ/mol above their middle one, or the lower of two. Such a stray is left out, but wouldn't be noticed in a complex with a ligand, which nearly always has only one. In 189 reactions with no outer waters, ωB97M-V/def2-QZVPPD was 2.9 kJ/mol from the main method on average (4.2% of their free energies' mean size). In 189 reactions with no outer waters, ωB97M-V by Psi4 was 0.9 kJ/mol from the main method on average (1.3% of their free energies' mean size).", "runs": "The runs below include those on rival forms, whose warnings needn't apply to the forms that are used."}, "results": [{"model": "with 12 outer waters", "equation": "[Zn(H₂O)₆]²⁺ + C₂H₂N₃⁻ ⇌ [Zn(C₂H₂N₃)(H₂O)₅]⁺ + H₂O", "known_error": "Against 553 binding constants that were measured, or follow from measured constants, ωB97M-V's values with 12 outer waters were 2.5 powers of ten off on average (50% of their mean size), with a mean error of +1.8. The other methods' average misses were: PBE0-D3(BJ) 3.3, r²SCAN-D4 2.9, CCSD(T) 2.5 (on 131). Between like-charged cases that differ only in the ion or the ligand, the 2741 changes were off by 67% of their measured mean size, and 92% of the 1754 of a power of ten or more had the right sign. Within one oxidation state, the 2708 changes were off by 67% of their measured mean size, and 92% of the 1736 of a power of ten or more had the right sign. The check of ωB97M-V, whose marks were 2 powers of ten, 50% and 85%, was missed. For the 270 with a ligand that we class, like this one, as binding by one donor, the mean error was +0.3, with a standard deviation of 1.9. For the 137 with this case's charges, the mean error was +1.3, with a standard deviation of 2.0. For the 45 with this ion, the mean error was +2.7, with a standard deviation of 2.1. Too few have this ligand to give an error for those.", "scatter": "Independent searches of one solute's outer waters scatter by about 6 kJ/mol, which here is a standard deviation of about 1.3 in the value.", "log₁₀ K of binding": {"ωB97M-V": 5.1, "PBE0-D3(BJ)": 5.7, "r²SCAN-D4": 5.1, "CCSD(T)": 4.7}, "agreement": "The 4 methods agree in sign, and span 1.0, or 20% of ωB97M-V's value. They share the structures and the model of the water, whose errors aren't in that spread."}, {"model": "with no outer waters", "equation": "[Zn(H₂O)₆]²⁺ + C₂H₂N₃⁻ ⇌ [Zn(C₂H₂N₃)(H₂O)₅]⁺ + H₂O", "known_error": "Against 553 binding constants that were measured, or follow from measured constants, ωB97M-V's values with no outer waters were 9.3 powers of ten off on average (185% of their mean size), with a mean error of +9.3. The other methods' average misses were: PBE0-D3(BJ) 10.0, r²SCAN-D4 10.1, LC-ωPBE-D3(BJ) 10.4, CCSD(T) 9.1 (on 188). Between like-charged cases that differ only in the ion or the ligand, the 2741 changes were off by 121% of their measured mean size, and 93% of the 1754 of a power of ten or more had the right sign. Within one oxidation state, the 2708 changes were off by 120% of their measured mean size, and 93% of the 1736 of a power of ten or more had the right sign. The check of ωB97M-V, whose marks were 2 powers of ten, 50% and 85%, was missed. For the 270 with a ligand that we class, like this one, as binding by one donor, the mean error was +6.9, with a standard deviation of 5.1. For the 137 with this case's charges, the mean error was +7.7, with a standard deviation of 4.2. For the 45 with this ion, the mean error was +8.0, with a standard deviation of 5.3. Too few have this ligand to give an error for those.", "log₁₀ K of binding": {"ωB97M-V": 8.7, "PBE0-D3(BJ)": 9.8, "r²SCAN-D4": 9.4, "LC-ωPBE-D3(BJ)": 9.9, "CCSD(T)": 8.3}, "agreement": "The 5 methods agree in sign, and span 1.6, or 18% of ωB97M-V's value. They share the structures and the model of the water, whose errors aren't in that spread.", "in_another_continuum": {"ωB97M-V in C-PCM": 10.9}}], "free_energy's_parts_kJ_per_mol": {"ωB97M-V energy in a vacuum": -914.5, "ωB97M-V SMD solvation": 839.4, "B3LYP-D4 nuclear motion, with spin and symmetry": 25.6, "total with no outer waters": -49.4, "ωB97M-V change to the model with outer waters": 20.3, "total with 12 outer waters": -29.1}, "species": [{"species": "[Zn(H₂O)₆]²⁺", "spin": "singlet", "coordination_number": 6, "shape": "octahedral", "bonds_to_the_centre": [{"donor": "H₂O", "B3LYP-D4_lengths_Å": [2.12, 2.12, 2.121, 2.125, 2.128, 2.128], "ωB97M-V_bond_orders": [0.11, 0.11, 0.11, 0.11, 0.11, 0.11]}], "ωB97M-V_charges_e": {"Zn": 1.58, "H₂O, on average": 0.07}, "most_positive_proton": {"on": "O", "ωB97M-V_charge_e": 0.436, "B3LYP-D4_bond_length_Å": 0.971}, "ωB97M-V_levels_eV": {"highest filled": -12.048, "lowest empty": 0.319}, "ωB97M-V_dipole_D": 6.14, "ωB97M-V_SMD_solvation_energy_kJ_per_mol": -912.2, "CCSD_T1_diagnostic": 0.0096, "B3LYP-D4_zero_point_energy_kJ_per_mol": 382.4, "B3LYP-D4_symmetric_stretch_of_the_bonds_to_the_centre_cm⁻¹": 347, "symmetry_number": 24, "searched": {"relaxations by the learned potential": 264, "constitutions ranked by DFT": 9, "forms that DFT began to relax": 6}, "other_forms": [{"form": "[Zn(H₂O)₅]²⁺", "spin": "singlet", "shape": "trigonal bipyramidal", "donors": {"H₂O": 5}, "free_energy_above_it_with_no_outer_waters_kJ_per_mol": {"ωB97M-V": 15.4, "PBE0-D3(BJ)": 12.4, "r²SCAN-D4": 18.5, "LC-ωPBE-D3(BJ)": 10.0}}], "its_clusters_with_outer_waters": [{"hydrogen_bonds_given_to_the_outer_waters": 12, "hydrogen_bonds_taken_from_them": 5, "ωB97M-V_charge_on_them_e": 0.56, "B3LYP-D4_bonds_to_the_centre_Å": {"H₂O": [2.102, 2.126, 2.15, 2.161, 2.169, 2.171]}, "ωB97M-V_chemical_potential_less_that_with_no_outer_waters_kJ_per_mol": -14.2}, {"hydrogen_bonds_given_to_the_outer_waters": 12, "hydrogen_bonds_taken_from_them": 5, "ωB97M-V_charge_on_them_e": 0.54, "B3LYP-D4_bonds_to_the_centre_Å": {"H₂O": [2.125, 2.137, 2.139, 2.141, 2.162, 2.184]}, "ωB97M-V_chemical_potential_less_that_with_no_outer_waters_kJ_per_mol": -15.3}, {"hydrogen_bonds_given_to_the_outer_waters": 11, "hydrogen_bonds_taken_from_them": 4, "ωB97M-V_charge_on_them_e": 0.56, "B3LYP-D4_bonds_to_the_centre_Å": {"H₂O": [2.119, 2.123, 2.126, 2.138, 2.162, 2.198]}, "ωB97M-V_chemical_potential_less_that_with_no_outer_waters_kJ_per_mol": -17.9}]}, {"species": "C₂H₂N₃⁻", "spin": "singlet", "ωB97M-V_most_negative_donor's_charge_e": -0.39, "ωB97M-V_levels_eV": {"highest filled": -8.649, "lowest empty": 1.586}, "ωB97M-V_dipole_D": 5.22, "ωB97M-V_SMD_solvation_energy_kJ_per_mol": -267.9, "CCSD_T1_diagnostic": 0.0126, "B3LYP-D4_zero_point_energy_kJ_per_mol": 119.5, "symmetry_number": 2, "searched": {"relaxations by the learned potential": 132, "constitutions ranked by DFT": 1, "forms that DFT began to relax": 2}, "its_clusters_with_outer_waters": [{"hydrogen_bonds_given_to_the_outer_waters": 0, "hydrogen_bonds_taken_from_them": 5, "ωB97M-V_charge_on_them_e": -0.35, "ωB97M-V_chemical_potential_less_that_with_no_outer_waters_kJ_per_mol": -11.2}, {"hydrogen_bonds_given_to_the_outer_waters": 0, "hydrogen_bonds_taken_from_them": 5, "ωB97M-V_charge_on_them_e": -0.39, "ωB97M-V_chemical_potential_less_that_with_no_outer_waters_kJ_per_mol": -6.7}, {"hydrogen_bonds_given_to_the_outer_waters": 0, "hydrogen_bonds_taken_from_them": 4, "ωB97M-V_charge_on_them_e": -0.36, "ωB97M-V_chemical_potential_less_that_with_no_outer_waters_kJ_per_mol": -7.9}]}, {"species": "[Zn(C₂H₂N₃)(H₂O)₅]⁺", "spin": "singlet", "coordination_number": 6, "shape": "octahedral", "opposite_each_other": ["H₂O and H₂O", "H₂O and H₂O", "H₂O and ring N (like atom 2) of C₂H₂N₃"], "bonds_to_the_centre": [{"donor": "ring N (like atom 2) of C₂H₂N₃", "B3LYP-D4_lengths_Å": [2.046], "ωB97M-V_bond_orders": [0.19]}, {"donor": "H₂O", "B3LYP-D4_lengths_Å": [2.106, 2.17, 2.175, 2.185, 2.185], "ωB97M-V_bond_orders": [0.12, 0.1, 0.1, 0.09, 0.1]}], "ωB97M-V_charges_e": {"Zn": 1.56, "C₂H₂N₃": -0.77, "H₂O, on average": 0.04}, "most_positive_proton": {"on": "O", "ωB97M-V_charge_e": 0.437, "B3LYP-D4_bond_length_Å": 0.971}, "ωB97M-V_levels_eV": {"highest filled": -9.468, "lowest empty": 0.491}, "ωB97M-V_dipole_D": 8.36, "ωB97M-V_SMD_solvation_energy_kJ_per_mol": -309.9, "CCSD_T1_diagnostic": 0.0106, "B3LYP-D4_zero_point_energy_kJ_per_mol": 449.3, "symmetry_number": 4, "searched": {"relaxations by the learned potential": 176, "constitutions ranked by DFT": 23, "forms that DFT began to relax": 9}, "other_forms": [{"form": "[Zn(C₂H₂N₃)(H₂O)₄]⁺", "spin": "singlet", "shape": "trigonal bipyramidal", "donors": {"ring N (like atom 2) of C₂H₂N₃": 1, "H₂O": 4}, "free_energy_above_it_with_no_outer_waters_kJ_per_mol": {"ωB97M-V": 2.5, "PBE0-D3(BJ)": -0.8, "r²SCAN-D4": 5.1, "LC-ωPBE-D3(BJ)": -3.4}}, {"form": "[Zn(C₂H₃N₃)(OH)(H₂O)₃]⁺", "spin": "singlet", "shape": "trigonal bipyramidal", "donors": {"ring N (like atom 1) of C₂H₃N₃": 1, "H₂O": 3, "OH": 1}, "the_ligands'_movable_protons_are_on": {"ring N (like atom 1)": 1}, "free_energy_above_it_with_no_outer_waters_kJ_per_mol": {"ωB97M-V": 16.7, "PBE0-D3(BJ)": 14.6, "r²SCAN-D4": 18.8, "LC-ωPBE-D3(BJ)": 7.2}}], "B3LYP-D4_harmonic_wavenumbers_cm⁻¹": "18i 41 50 66 73 86 106 106 111 126 128 148 153 161 197 214 219 279 282 295 334 342 370 414 417 423 502 515 536 543 610 664 735 792 808 818 895 978 996 1098 1135 1247 1269 1282 1465 1466 1579 1584 1585 1585 1587 3251 3267 3424 3434 3746 3749 3750 3800 3800 3822 3825 3825", "B3LYP-D4_atoms_Å": "Zn 0.000 0.000 0.000; C 2.042 3.397 1.159; C 1.620 3.796 -0.113; N 0.916 2.779 -0.643; N 0.914 1.811 0.267; N 1.582 2.148 1.364; H 2.631 3.926 1.906; H 1.782 4.729 -0.650; O -1.952 0.607 0.730; O 0.676 -0.397 2.040; O -0.937 -1.872 -0.235; O 1.757 -1.022 -0.773; O -0.478 0.781 -1.985; H -1.994 1.555 0.934; H -2.215 0.160 1.551; H 1.317 -1.121 2.122; H 1.187 0.433 2.196; H -0.467 -2.502 -0.805; H -1.847 -1.842 -0.572; H 2.562 -0.484 -0.696; H 1.701 -1.257 -1.714; H -0.109 1.691 -1.881; H -1.426 0.897 -2.155", "its_clusters_with_outer_waters": [{"hydrogen_bonds_given_to_the_outer_waters": 8, "hydrogen_bonds_taken_from_them": 7, "ωB97M-V_charge_on_them_e": 0.21, "B3LYP-D4_bonds_to_the_centre_Å": {"ring N (like atom 2) of C₂H₂N₃": [2.1], "H₂O": [2.119, 2.138, 2.182, 2.203, 2.204]}, "ωB97M-V_chemical_potential_less_that_with_no_outer_waters_kJ_per_mol": -13.1}], "the_first_cluster's_B3LYP-D4_atoms_Å": "Zn 0.000 0.000 0.000; C 2.061 3.627 0.689; C 1.569 3.789 -0.605; N 0.857 2.686 -0.904; N 0.912 1.886 0.151; N 1.629 2.429 1.132; H 2.674 4.281 1.305; H 1.682 4.612 -1.308; O -1.657 0.652 1.298; O 0.775 -0.982 1.789; O -1.073 -1.796 -0.336; O 1.681 -0.726 -1.103; O -0.855 0.831 -1.853; H -1.252 1.189 2.029; H -1.998 -0.168 1.731; H 1.440 -0.449 2.297; H 0.060 -1.192 2.410; H -0.523 -2.581 -0.583; H -1.798 -1.734 -1.020; H 2.451 -0.108 -1.201; H 1.552 -1.214 -1.960; H -0.367 1.693 -1.845; H -1.824 1.038 -1.827; O 2.586 -2.756 0.496; H 2.367 -2.041 -0.150; H 2.026 -2.492 1.250; O -0.981 -0.892 -3.982; H -0.848 -0.160 -3.331; H -1.074 -0.471 -4.849; O -3.561 1.107 -1.848; H -3.989 1.639 -2.536; H -3.827 1.503 -0.978; O 3.930 0.765 -1.073; H 3.790 1.692 -0.829; H 4.235 0.319 -0.242; O 1.238 -2.324 -3.225; H 0.427 -1.907 -3.598; H 0.921 -3.026 -2.620; O -3.915 2.079 0.636; H -4.658 1.715 1.141; H -3.121 1.577 0.943; O -3.022 -1.612 -2.194; H -3.363 -0.702 -2.044; H -2.433 -1.503 -2.970; O -0.420 2.180 3.181; H 0.394 2.331 2.655; H -0.130 1.649 3.938; O 4.562 -0.675 1.199; H 4.067 -1.493 0.995; H 3.995 -0.223 1.864; O 0.526 -3.910 -1.005; H 0.242 -4.820 -0.831; H 1.303 -3.745 -0.421; O 2.705 0.579 2.827; H 2.750 0.857 3.754; H 2.362 1.361 2.307; O -2.224 -1.884 2.162; H -1.893 -2.083 1.255; H -3.135 -2.213 2.185"}], "run_times": ["a search by a learned potential (OrbMol-v2, with a cheap continuum), with single points by B3LYP-D4 in C-PCM water in PySCF, 3 runs (3 to 22 atoms): 18 to 226 s each on 8 vCPUs (AMD EPYC).", "relaxation of the likeliest forms by B3LYP-D4 in C-PCM water, in PySCF, 2 runs (19 to 23 atoms): 412 to 721 s each on 8 vCPUs (AMD EPYC).", "a search by a learned potential (OrbMol-v2, with a cheap continuum), with single points and forces by B3LYP-D4 in C-PCM water in PySCF, 2 runs (19 to 23 atoms): 164 to 675 s each on 8 vCPUs (AMD EPYC).", "relaxation of the likeliest forms by B3LYP-D4 in C-PCM water, in PySCF, 2 runs (3 to 7 atoms): 17 to 43 s each on 4 vCPUs (AMD EPYC).", "vibrations by B3LYP-D4 in C-PCM water, in PySCF, 2 runs (3 to 7 atoms): 5 to 39 s each on 4 vCPUs (AMD EPYC, Intel Xeon).", "def2-TZVPD single points in PySCF, in four functionals in SMD water, and in ωB97M-V also in C-PCM and a vacuum, 9 runs (3 to 23 atoms): 11 to 789 s each on 4 vCPUs (AMD EPYC, Intel Xeon).", "vibrations by B3LYP-D4 in C-PCM water, in PySCF, 5 runs (16 to 23 atoms): 155 to 642 s each on 16 vCPUs (AMD EPYC).", "a search of outer waters by a learned potential (OrbMol-v2, with a cheap continuum), 7 runs (43 to 59 atoms): 465 to 1,598 s each on 32 vCPUs (AMD EPYC, Intel Xeon).", "relaxation with outer waters by B3LYP-D4 in C-PCM water, in PySCF, 7 runs (43 to 59 atoms): 461 to 1,049 s each on 16 vCPUs (AMD EPYC).", "vibrations with outer waters by B3LYP-D4 in C-PCM water, in PySCF, 12 runs (43 to 59 atoms): 1,232 to 2,474 s each on 32 vCPUs (AMD EPYC, Intel Xeon).", "def2-TZVPD single points in PySCF, in three functionals in SMD water, 6 runs (43 to 55 atoms): 519 to 1,275 s each on 16 vCPUs (AMD EPYC, Intel Xeon).", "def2-TZVPD single points in PySCF, in three functionals in SMD water (59 atoms): 842 s on 32 vCPUs (AMD EPYC)."]}